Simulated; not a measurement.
{"formula": "Y2H4Se", "space_group": "R-3m", "property": "relaxed structure and formation energy", "method": {"name": "r²SCAN", "program": "dft", "known_error": "On compounds other than oxides and halides in our tests, it missed measured formation enthalpies by 0.06 eV per atom and volumes by 1.6% on average. Its competing phases and elements may have used any of our builds. Put on one zero, their energies agreed within 0.13 meV per atom in nine of ten, but about one magnetic run in fifty ended in another state."}, "notes": ["A learned potential took the relaxation's first steps, and DFT finished it. No distortion of lower symmetry was looked for, except any that an order of spins or orbitals brings, so the crystal may be unstable against one.", "The hull is built from a list of measured and predicted phases of these elements, in the same method. Most of those were relaxed by a learned potential and then loosely by DFT, which in a few left the potential's cell as it was.", "In our tests the cohesive energies of 22 transition metals missed by 0.4 eV per atom on average, and a compound carries its elements' errors in proportion.", "The formation energy leaves out zero-point energy, which matters with so much hydrogen.", "A label such as H1 counts that element's sites, in the structure's order.", "The formation energy is relative to hcp Y (ferromagnetic in r²SCAN, unlike the real metal; the moments lower that metal by about 40 meV per Y atom), H₂ molecules and trigonal Se.", "Our list of phases has no other structure of this formula, so none was compared.", "The gap in r²SCAN is typically 20 to 30% too narrow, by our tests."], "values": {"formation_energy_eV_per_atom": -1.124, "energy_above_hull_meV_per_atom": 0, "cohesive_energy_eV_per_atom": 4.0, "band_gap_eV": 1.55, "gap_is_direct": false, "least_direct_gap_eV": 1.8, "density_g_per_cm3": 4.92, "volume_Å3_per_atom": 12.58, "magnetic_order": "none", "dimensions_of_bonding": 3, "is_polar": false, "nearest_neighbours_Å": {"Y–H": 2.18, "Y–Se": 2.94}, "neighbours": {"Y": "7 H (3 at 2.18, 1 at 2.22 and 3 at 2.38 Å) and 3 Se at 2.94 Å", "H1": "4 Y (1 at 2.22 and 3 at 2.38 Å)", "H2": "3 Y at 2.18 Å", "Se": "6 Y at 2.94 Å"}, "shortest_distances_of_other_pairs_Å": {"Y–Y": 3.76}, "lowest_mixture_of_other_formulas": [{"formula": "YH3", "space_group": "P6_3cm", "share_of_atoms": 0.571, "formation_energy_eV_per_atom": -0.714, "structure_is_from": "the Materials Project"}, {"formula": "YHSe", "space_group": "P-6m2", "share_of_atoms": 0.429, "formation_energy_eV_per_atom": -1.661, "structure_is_from": "the Materials Project"}], "energy_above_that_mixture_meV_per_atom": -4}, "structure": {"cell": {"a": 3.765, "c": 21.513}, "sites": [["Y", "6c", 0, 0, 0.2411], ["H", "6c", 0, 0, 0.1377], ["H", "6c", 0, 0, 0.4337], ["Se", "3a", 0, 0, 0]], "relaxed_in": "r²SCAN", "before_relaxation": {"source": "a calculated one from the Alexandria database", "space_group": "R-3m", "cell": {"a": 3.763, "c": 21.471}, "sites": [["Y", "6c", 0, 0, 0.2411], ["H", "6c", 0, 0, 0.1374], ["H", "6c", 0, 0, 0.4339], ["Se", "3a", 0, 0, 0]]}}, "notes_on_the_results": {"notes": ["Through its 7 H and 3 Se, Y shares faces with 6 Y, edges with 6 Y, and corners with 3 Y.", "The relaxed crystal is itself among the listed phases, one from Alexandria.", "No moments survive from a start with parallel spins.", "The band gap is indirect, from Γ to a point near k = (0.15, 0.15, 0). The least direct gap lies at Γ. Here k is in the reciprocal axes of the conventional cell."]}, "run_times": {"relaxation_and_ground_state": ["The learned potential PET-MAD, first guess at the structure, which DFT may not use (7 atoms): 15 s on 4 vCPUs (Intel Xeon).", "r²SCAN single point, 2 runs (7 atoms): 5 s (500 k-points) and 6 s (108 k-points, spin-polarised) on 4 vCPUs (AMD EPYC).", "r²SCAN relaxation (7 atoms, 108 k-points, 5 steps): 8 s on 4 vCPUs (Intel Xeon).", "r²SCAN single point with band energies, 2 runs (7 atoms, 108 k-points): 5 s (bands at 17 k-points) and 6 s (bands at 95 k-points) on 4 vCPUs (AMD EPYC).", "Together these used 3.0 vCPU-minutes."]}}